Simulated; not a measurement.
{"formula": "MnPt6Ag", "space_group": "P4/mmm", "property": "magnetic ground state among collinear orders", "method": {"name": "r²SCAN", "program": "dft", "known_error": "On metals of V to Ni other than oxides and halides in our tests, it told rightly whether a magnet has a net moment or is an antiferromagnet in 82 of 96, made strong magnets' net moments 14% too large on average, and gave moments to 13 of 22 that have no magnetic order. Its competing phases and elements may have used any of our builds. Put on one zero, their energies agreed within 0.13 meV per atom in nine of ten, but about one magnetic run in fifty ended in another state."}, "notes": ["The moments are spins alone, and a site's is that within a sphere whose radius is about 0.4 of its atom's shortest bond.", "A label such as Pt1 counts that element's sites, in the structure's order.", "The values with spin–orbit coupling rest on a further run, with no atom moved and the spins started along c. All the others leave it out.", "Plain r²SCAN's moments in the antiferromagnetic metals that we tested were about right where the measured ones are large, but 1 to 2 μB too high where those are about 2 μB or less. Plain r²SCAN also gives moments, small or large, to many metals that have no magnetic order."], "caution": "Some of these results are doubtful; see the notes after them.", "values": {"magnetic_order": "antiferromagnetic", "kind_of_order_is_decided_in_this_method": true, "net_moment_μB_per_formula_unit": 0.0, "site_moments_μB": {"Mn": [4.06, -4.06], "Pt1": [0.24, -0.24], "Pt3": [0.15, -0.15]}, "with_spin_orbit": {"sizes_of_spin_moments_μB": {"Mn": 4.03, "Pt": {"from": 0.0, "to": 0.2}}}, "without_it_on_the_same_k_points": {"sizes_of_spin_moments_μB": {"Mn": 4.05, "Pt": {"from": 0.0, "to": 0.24}}}, "list_of_orders": [{"order": "the ground state's order (spins opposed in none of the Mn–Mn pairs at 3.93 Å and all at 7.92 Å)", "energy_meV_per_magnetic_atom": -36}, {"order": "spins opposed in half of the Mn–Mn pairs at 3.93 Å and none at 7.92 Å", "energy_meV_per_magnetic_atom": -7.1}, {"order": "spins opposed in half of the Mn–Mn pairs at 3.93 Å and all at 7.92 Å", "energy_meV_per_magnetic_atom": -2.0}, {"order": "parallel spins", "energy_meV_per_magnetic_atom": 0}, {"order": "spins opposed in all of the Mn–Mn pairs at 3.93 Å and none at 7.92 Å", "energy_meV_per_magnetic_atom": 65}]}, "structure": {"cell": {"a": 3.937, "c": 7.891}, "sites": [["Mn", "1a", 0, 0, 0], ["Pt", "1c", 0.5, 0.5, 0], ["Pt", "1d", 0.5, 0.5, 0.5], ["Pt", "4i", 0, 0.5, 0.2431], ["Ag", "1b", 0, 0, 0.5]], "relaxed_in": "r²SCAN", "starting_structure": "a calculated one from the Alexandria database"}, "ground_state": {"method": "r²SCAN", "program": "dft", "energy_above_hull_meV_per_atom": 27}, "notes_on_the_results": {"notes": ["By their coarse meshes of k-points, the list's energies can be several meV off.", "Spins are parallel out to 7.87 Å, and opposed in all of the Mn–Mn pairs at 7.89 Å and in half at 8.81 Å. The spins form alternating (001) layers, 7.9 Å apart.", "This is the lowest state found from six collinear starts. The list's distances and energies, per Mn, are from rougher runs with fewer k-points, on the structure relaxed from parallel spins. With the two compared states relaxed and with the full k-points, this state lies 26 meV per Mn below parallel spins. The list leaves out further states, from +69 up."]}}